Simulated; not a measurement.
{"formula": "BiCu3S3", "space_group": "P2_12_12_1", "property": "the optical frequencies, with the atoms that move in each", "method": {"name": "lattice dynamics at Γ, starting from the crystal as relaxed in rVV10", "program": "VASP 6.6.1", "run_in": "rVV10", "as_run": ["VASP calculated the vibrations at Γ from displacements in rVV10, for the relaxed crystal."], "in_general": "The harmonic frequencies at the zone centre of the primitive cell are calculated in the ground state's own method and magnetic order, for a metal or an insulator. They leave out the longitudinal shift, anharmonicity and the rest of the zone, so they can't show that a crystal is stable. Against 15 or more crystals' measurements, r²SCAN's and HSE06's highest frequency was typically 2 or 3% off, more if soft. Our DFT code gives the force constants, or VASP the forces on displaced atoms, from which our own scripts take them. The scripts impose the crystal's symmetry and the acoustic sum rule, and find the modes."}, "notes": ["VASP calculated the vibrations at Γ from displacements in rVV10, for the relaxed crystal."], "caution": "Some of these results are doubtful; see the notes after them.", "values": {"lowest_optical_vibration_at_Γ_in_cm⁻¹": 6, "highest_vibration_at_Γ_without_the_longitudinal_shift_in_cm⁻¹": 329}, "structure": {"cell": {"a": 6.875, "b": 7.567, "c": 10.658}, "sites": [["Bi", "4a", 0.1344, 0.1725, 0.2621], ["Cu", "4a", 0.0337, 0.5462, 0.5502], ["Cu", "4a", 0.0786, 0.1933, 0.5995], ["Cu", "4a", 0.139, 0.3564, 0.9157], ["S", "4a", 0.0768, 0.8049, 0.4249], ["S", "4a", 0.0949, 0.821, 0.0672], ["S", "4a", 0.1112, 0.5581, 0.7559]], "relaxed_in": "rVV10", "starting_structure": "a measured one from the Crystallography Open Database"}, "notes_on_the_results": {"notes": ["Optical vibrations at Γ in cm⁻¹, each with the element that has the largest share of its kinetic energy: 6 (60% Cu), 28 (44% Cu), 30 (78% Cu), 31 (57% Cu), 35 (57% Bi), 37 (77% Cu), 41 (77% Cu), 43 (71% Bi), 45 (69% Bi), 45 (76% Bi), 50 (46% Bi), 51 (67% Bi), 53 (51% Cu), 55 (51% Cu), 56 (68% Cu), 58 (76% Cu), 58 (78% Cu), 61 (62% Cu), 61 (75% Cu), 61 (73% Cu), 64 (81% Cu), 66 (73% Bi), 67 (95% Cu), 67 (60% Cu), 68 (57% Cu), 72 (56% Cu), 74 (79% Cu), 82 (86% Cu), 85 (60% Cu), 86 (82% Cu), 88 (90% Cu), 96 (89% Cu), 99 (88% Cu), 100 (88% Cu), 106 (85% Cu), 113 (74% Cu), 115 (67% Cu), 118 (84% Cu), 120 (76% Cu), 120 (72% Cu), 132 (83% Cu), 134 (81% Cu), 141 (68% Cu), 143 (73% Cu), 148 (76% Cu), 178 (67% S), 179 (67% S), 187 (72% S), 189 (69% S), 212 (81% S), 213 (76% S), 218 (83% S), 222 (79% S), 230 (72% S), 231 (80% S), 231 (80% S), 231 (68% S), 243 (88% S), 243 (85% S), 244 (75% S), 247 (80% S), 251 (89% S), 256 (86% S), 261 (92% S), 263 (87% S), 272 (87% S), 273 (88% S), 282 (91% S), 284 (80% S), 284 (86% S), 289 (92% S), 291 (89% S), 293 (92% S), 296 (89% S), 299 (84% S), 316 (88% S), 316 (94% S), 326 (85% S), 328 (86% S), 329 (82% S), 329 (83% S). In a polar crystal these are the transverse frequencies.", "The lowest frequency is too near zero to tell whether the crystal would distort, since for such a vibration a real one under 20 cm⁻¹ can't be told from an imaginary one.", "Each element's frequency in cm⁻¹, if one of its atoms moved in every primitive cell, all in step, with the other atoms held, as a root mean square over sites and directions: Bi 87, Cu 126 and S 244. The root mean square of all the frequencies at Γ, with the three acoustic ones as zero, is 183 cm⁻¹."], "on_the_method": {"caveats": ["The lowest frequency is too near zero to tell whether the crystal would distort, since for such a vibration a real one under 20 cm⁻¹ can't be told from an imaginary one."]}}, "run_times": {"this_calculation": ["VASP, rVV10 forces in one displaced cell for Γ phonons, 42 runs (28 atoms, 72 k-points): 11 to 26 min each on 16 vCPUs, summing to 11 h."]}}